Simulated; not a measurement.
{"formula": "Cs2NiI4", "space_group": "P4/mmm", "property": "refractive index and optical absorption", "method": {"name": "r²SCAN+U+rVV10 by independent particles, moved to HSE06's gap, without excitons, local fields, phonons or spin–orbit coupling", "program": "dft", "known_error": "We have no test on magnets, and in our tests on 54 other crystals with direct gaps over 1.2 eV, it missed the refractive index measured below the gap by 3% on average."}, "notes": ["Those differ slightly, which adds to the error of any difference between the runs, and can by itself fail a check.", "In a magnet one shift for all transitions is crude, and those within an ion's own shell, which colour many such crystals, are missing. If p, d or f levels of I form a band edge, spin–orbit coupling mixes them, which can brighten a weak or forbidden transition, though not one that parity forbids, and can shrink the spread between polarisations.", "The onsets share the error of HSE06's gap. In our tests on 44 magnetic insulators of 3d metals, HSE06 missed the measured gap, mostly an edge of absorption, by 0.7 eV on average, and was usually too wide.", "The remaining notes are on the crystal's structure and ground state.", "In our tests on five chlorides and bromides, the gap in r²SCAN with a U was up to 1.5 eV too narrow.", "r²SCAN+U+rVV10 can choose the wrong magnetic order, or give one to a crystal that really has none."], "caution": "The crystal's structure or ground state is in some doubt; see the notes after the results.", "structure": {"cell": {"a": 8.44, "c": 4.921}, "sites": [["Cs", "2e", 0, 0.5, 0.5], ["Ni", "1a", 0, 0, 0], ["I", "4j", 0.225, 0.225, 0]], "relaxed_in": "r²SCAN+U+rVV10 (U = 2.4 eV on Ni)", "starting_structure": "a calculated one, made by putting other elements into a structure from the Materials Project or the Crystallography Open Database and relaxing it with the learned potential PET-OMat"}, "values": {"refractive_index_at_long_wavelengths": 1.82, "electronic_permittivity": 3.32, "refractive_index_at_589_nm": 1.92, "refractive_index_at_589_nm_by_polarisation": {"across c": 2.01, "along c": 1.74}, "birefringence_at_long_wavelengths": 0.171, "birefringence_at_589_nm": 0.265, "abbe_number": null, "onset_of_direct_absorption_at_1_per_μm_eV": 2.46, "onset_above_band_gap_eV": 0.36, "onset_of_direct_absorption_at_10_per_μm_eV": 3.02, "direct_absorption_at_589_nm_per_μm": 0, "efficiency_of_an_ideal_solar_cell_0.5_μm_thick_by_direct_absorption_percent": 10.5}, "ground_state": {"method": "r²SCAN+U+rVV10", "program": "dft", "energy_above_hull_meV_per_atom": 138, "magnetic_order": "antiferromagnetic"}, "notes_on_the_results": {"notes": ["Every transition is moved up by 0.73 eV, which makes the least direct gap 2.12 eV, as in HSE06. That is also its band gap, to within 0.02 eV.", "The transition across r²SCAN+U+rVV10's least direct gap is forbidden or nearly so: its Kane energy 2|p|²/m is under 0.01 eV. The first transition at that point whose mean Kane energy is 1 eV or more lies 2.40 eV higher.", "Direct absorption that is under 1 per μm, but can still matter in a thick piece, begins at the least direct gap of 2.12 eV.", "Some polarisation reaches 1 per μm at 2.46 eV, and at 3.36 eV all of them do, a spread of 0.90 eV. By axis, it is first reached at 2.46 eV across c and 3.36 eV along c. In between, the strongest absorption falls back to 1.3 per μm, at 2.88 eV.", "Up to 9 eV, the mean ε₂, smoothed by 0.1 eV, has peaks of 0.77 at 2.6 eV, 1.3 at 3.1 eV, 2.7 at 4.6 eV and 5.2 at 7.5 eV.", "The mean index rises by 0.2079 from 656 to 486 nm, for an Abbe number of 4.4, which doesn't count, since the crystal absorbs at or near those wavelengths.", "The mean indices, the absorption, its onsets and the efficiency are from n and k averaged over the three principal polarisations, whose permittivities are the eigenvalues of the complex tensor. The electronic permittivity is the mean of those eigenvalues in the static limit, and so needn't be the mean index squared.", "Sunlight (AM1.5G) offers 12.3 mA/cm² above the band gap of 2.11 eV, of which a film 500 nm thick on a mirror, with no reflection at its front, absorbs 6.4. With only the radiative loss of a perfect absorber with that gap, a film's efficiency would be 10.5%.", "The remaining notes are on the crystal's structure and ground state.", "Another structure of this formula, one from OQMD in space group P2_1/m, lies 117 meV per atom below the crystal."]}, "run_times": {"this_property": ["HSE06 single point with band energies, 2 runs (14 atoms, 3×3×3 k-mesh, bands at 4 k-points, spin-polarised): 9.4 to 12 min each on 32 vCPUs (Intel Xeon).", "PBEsol+U single point (14 atoms, 4 k-points, spin-polarised): 18 s on 4 vCPUs (Intel Xeon).", "PBEsol+U search for the lowest filling of the orbitals (14 atoms, 4 k-points, spin-polarised, light settings): 14 min on 4 vCPUs (Intel Xeon).", "PBEsol+U single point (14 atoms, 4 k-points, spin-polarised): 8 s on 16 vCPUs (Intel Xeon).", "HSE06 single point (14 atoms, 3×3×3 k-mesh, spin-polarised): 4.2 min on 32 vCPUs (Intel Xeon).", "r²SCAN+U+rVV10 single point with independent-particle optics, 2 runs (14 atoms, 4×4×4 k-mesh, spin-polarised): 99 s (1 k-point for the optics, 38 empty bands) and 16 min (123 empty bands, k·p interpolation between the k-points) on 16 vCPUs (Intel Xeon).", "Together these used 20 vCPU-hours."]}}